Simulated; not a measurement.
{"material": "Zn(0001) on ZrO₂(101) (tetragonal zirconia structure)", "family": "metal films on oxides and halides", "design": {"metal": "Zn(0001)", "substrate": "t-ZrO2(101)"}, "interface": "Zn(0001) on ZrO₂(101) (tetragonal zirconia structure)", "metal_structure": "hcp", "model": "A clean film on a clean face, at 0 K. It is strained to a common cell with at least six of its atoms to a layer, and never to a smaller one or a multiple of that, even where the two lattices match, so it usually meets the face at many different sites. The work of adhesion is the work to part them, or twice the metal's surface energy if that is less. The contact angle follows from it by the Young–Dupré equation.", "method": "r²SCAN+rVV10 with PAW at 450 eV, in the DFT code. The learned potential PET-MAD searched for the face's reconstruction and the film's placing, and DFT relaxed the lowest that it found, with the ceramic's lower half held and the film's outer layers rigid. There is no dipole correction. Each material's crystal and surface energy, and an insulator's band edges, were calculated once beforehand, and aren't among this design's timed runs.", "check_against_measurements": {"summary": "The work of adhesion was compared with published wetting, mostly read at second hand (Harding 1970, Ogino 1973, Li 1992, Gladkikh 2015, and others). Nearly all is of liquid drops, whose works were divided by 0.78, the median ratio of the liquids' measured tensions to the calculated surface energies. On 46 pairs, changes were 0.73 J/m² off, against 0.84 for predicting none, but changes of substrate alone were no better than predicting none, and Fe, Co and Ni on silica came out about 1 J/m² too low. So the least change is supported only for a change of metal. A single contact angle, fitted to all pairs, does better, at 0.60. Pairs that reacted in the laboratory were left out, though some are allowed here, such as Ti on MgO. The angle was not scored, and the height and the barrier are unchecked. Three pairs that were found later, on Y₂O₃ and BaTiO₃, were missed by 0.4 to 0.6 J/m², and leave those figures nearly as they are. Only 16 of the listed crystals were compared, so the rest are unchecked, as are films of Sb, Bi and compounds.", "properties": {"work of adhesion": {"bar": "missed, with an error in a change of 0.73 J/m² where at most 0.45 was allowed, and 73% of signs right where 80% were needed", "least_change_taken_as_resolved": "0.8 J/m²"}}, "failed": {"a work of adhesion's change between two substrates": "an error in a change of 0.68 J/m², against a bar of 0.45 and 0.60 for predicting no change"}}, "work_of_adhesion_J_per_m2": 0.6, "work_to_part_J_per_m2": 0.6, "work_to_part_before_sides_relax_J_per_m2": 0.83, "work_to_part_by_PET_MAD_J_per_m2": 0.35, "given_back_as_sides_relax_J_per_m2": {"film": 0.13, "ceramic": 0.1}, "contact_angle_degrees": 88, "metal_surface_energy_J_per_m2": 0.58, "ceramic_surface_energy_mean_of_both_faces_J_per_m2": 1.48, "first_layer_above_highest_ceramic_atom_angstrom": 2.33, "first_layer_to_nearest_ceramic_atom": {"Zn–O": {"least_angstrom": 2.12, "mean_angstrom": 2.86, "film_atoms": 15, "film_atoms_near_the_least": 5, "near_means_within_angstrom": 0.35}, "Zn–Zr": {"least_angstrom": 3.27, "mean_angstrom": 3.53, "film_atoms": 15, "film_atoms_near_the_least": 11, "near_means_within_angstrom": 0.35}}, "in_the_top_angstrom_of_a_cell_of_the_bare_face": "2 O and 2 Zr", "area_angstrom2": 90.9, "film_principal_strains": [0.0568, -0.034], "angle_as_laid_between_film_shortest_in_plane_bond_and_face_shortest_repeat_degrees": 27.8, "k_mesh": [3, 3, 1], "electron_barrier_with_HSE06_edges_eV": 1.41, "ceramic_HSE06_gap_on_its_mesh_eV": 5.71, "barrier_range_over_the_middle_atoms_eV": 0.38, "barrier_definition": "The bulk's HSE06 conduction edge, lined up on the electrostatic potential at the slab's middle atoms, less the slab's r²SCAN+rVV10 Fermi level. The range is the span of those atoms' line-ups. That span is between single sites of a thin, relaxed slab, and isn't the mean's error. In 173 test designs the innermost atoms alone moved the mean by at most about 0.25 eV.", "bulk_HSE06_and_r2SCAN_edges_seconds_on_16_CPUs": 43, "structure_relaxed_by_PET_MAD": {"cell_angstrom": [[-6.321, 7.187, 0.0], [-6.321, -7.187, 0.0], [0.0, 0.0, 28.45]], "elements": ["O", "O", "O", "O", "O", "O", "O", "O", "Zr", "Zr", "Zr", "Zr", "Zr", "Zr", "Zr", "Zr", "O", "O", "O", "O", "O", "O", "O", "O", "O", "O", "O", "O", "O", "O", "O", "O", "Zr", "Zr", "Zr", "Zr", "Zr", "Zr", "Zr", "Zr", "O", "O", "O", "O", "O", "O", "O", "O", "O", "O", "O", "O", "O", "O", "O", "O", "Zr", "Zr", "Zr", "Zr", "Zr", "Zr", "Zr", "Zr", "O", "O", "O", "O", "O", "O", "O", "O", "Zn", "Zn", "Zn", "Zn", "Zn", "Zn", "Zn", "Zn", "Zn", "Zn", "Zn", "Zn", "Zn", "Zn", "Zn", "Zn", "Zn", "Zn", "Zn", "Zn", "Zn", "Zn", "Zn", "Zn", "Zn", "Zn", "Zn", "Zn", "Zn", "Zn", "Zn", "Zn", "Zn", "Zn", "Zn", "Zn", "Zn", "Zn", "Zn", "Zn", "Zn", "Zn", "Zn", "Zn", "Zn", "Zn", "Zn", "Zn", "Zn", "Zn", "Zn", "Zn", "Zn", "Zn", "Zn", "Zn", "Zn", "Zn", "Zn", "Zn"], "positions_angstrom": [[-7.342, -1.609, 5.5], [-7.342, -5.202, 5.5], [-7.342, 1.985, 5.5], [-7.342, 5.578, 5.5], [-4.515, 3.638, 5.751], [-4.515, 0.044, 5.751], [-10.836, 0.044, 5.751], [-4.515, -3.549, 5.751], [-5.489, 5.466, 6.36], [-5.489, 1.873, 6.36], [-5.489, -5.314, 6.36], [-5.489, -1.721, 6.36], [-8.568, -3.668, 6.455], [-2.247, -0.074, 6.455], [-8.568, -0.074, 6.455], [-8.568, 3.52, 6.455], [-9.403, -1.803, 7.049], [-3.082, 1.79, 7.049], [-9.403, 1.79, 7.049], [-3.082, -1.803, 7.049], [-6.687, -3.484, 7.276], [-0.366, 0.109, 7.276], [-6.687, 0.109, 7.276], [-6.687, 3.703, 7.276], [-5.256, 5.488, 8.438], [-5.256, 1.894, 8.438], [-5.256, -5.293, 8.438], [-5.256, -1.7, 8.438], [-8.82, -3.594, 8.737], [-2.499, -0.0, 8.737], [-8.82, 0.0, 8.737], [-8.82, 3.594, 8.737], [-9.674, -1.797, 9.327], [-3.353, 1.797, 9.327], [-9.674, 1.797, 9.327], [-3.353, -1.797, 9.327], [-6.514, -3.594, 9.327], [-0.192, -0.0, 9.327], [-6.514, 0.0, 9.327], [-6.514, 3.594, 9.327], [-7.365, -1.808, 10.013], [-7.391, -5.379, 9.994], [-7.382, 1.806, 9.988], [-7.366, 5.416, 10.013], [-4.623, 3.671, 10.222], [-4.62, 0.1, 10.215], [-10.96, 0.115, 10.249], [-4.638, -3.522, 10.25], [-9.512, -1.68, 11.383], [-3.194, 1.881, 11.434], [-9.496, 1.888, 11.436], [-3.199, -1.726, 11.386], [-6.781, -3.63, 11.764], [-0.45, 0.067, 11.744], [-6.766, 0.009, 11.648], [-6.782, 3.606, 11.671], [-7.638, -1.81, 12.256], [-7.676, -5.403, 12.275], [-7.59, 1.77, 12.228], [-7.635, 5.398, 12.248], [-4.492, 3.634, 12.278], [-4.477, 0.029, 12.271], [-10.729, 0.024, 12.3], [-4.413, -3.529, 12.305], [-5.364, 5.438, 12.857], [-5.387, 1.826, 12.885], [-5.251, -5.351, 13.048], [-5.367, -1.767, 12.861], [-8.969, -3.402, 13.227], [-2.626, 0.018, 13.223], [-8.804, 0.034, 13.206], [-8.839, 3.79, 13.232], [-6.931, 1.864, 15.926], [-9.496, 1.89, 16.058], [-10.672, -0.514, 15.979], [-11.946, -2.952, 15.842], [-10.668, 4.321, 15.988], [-11.915, 1.832, 15.17], [-13.218, -0.617, 15.831], [-8.209, 4.134, 15.256], [-11.94, 6.729, 15.835], [-13.21, 4.36, 15.816], [-14.352, 1.858, 15.899], [-9.388, 6.753, 15.267], [-14.531, 6.777, 15.238], [-15.707, 4.206, 15.267], [-16.948, 1.9, 15.933], [-6.9, 3.49, 18.235], [-9.42, 3.524, 18.224], [-10.695, 1.061, 18.298], [-11.96, -1.34, 18.153], [-10.686, 5.906, 18.234], [-11.965, 3.42, 18.236], [-13.207, 1.059, 18.247], [-14.499, -1.322, 18.175], [-11.945, 8.259, 18.188], [-13.214, 5.868, 18.225], [-14.489, 3.516, 18.04], [-15.726, 1.083, 18.211], [-8.156, 1.062, 18.248], [-9.4, -1.339, 18.199], [-16.999, 3.487, 18.296], [-6.895, 1.796, 20.579], [-9.423, 1.796, 20.579], [-10.688, -0.6, 20.579], [-11.952, -2.995, 20.579], [-10.688, 4.192, 20.579], [-11.952, 1.796, 20.579], [-13.216, -0.6, 20.579], [-8.159, 4.192, 20.579], [-11.952, 6.587, 20.579], [-13.216, 4.192, 20.579], [-14.48, 1.796, 20.579], [-9.423, 6.587, 20.579], [-14.48, 6.587, 20.579], [-15.744, 4.192, 20.579], [-17.009, 1.796, 20.579], [-6.895, 3.393, 22.95], [-9.423, 3.393, 22.95], [-10.688, 0.998, 22.95], [-11.952, -1.398, 22.95], [-10.688, 5.789, 22.95], [-11.952, 3.393, 22.95], [-13.216, 0.998, 22.95], [-14.48, -1.398, 22.95], [-11.952, 8.184, 22.95], [-13.216, 5.789, 22.95], [-14.48, 3.393, 22.95], [-15.744, 0.998, 22.95], [-8.159, 0.998, 22.95], [-9.423, -1.398, 22.95], [-17.008, 3.393, 22.95]]}, "structure_relaxed_by_DFT": {"cell_angstrom": [[-6.321, 7.187, 0.0], [-6.321, -7.187, 0.0], [0.0, 0.0, 28.45]], "elements": ["O", "O", "O", "O", "O", "O", "O", "O", "Zr", "Zr", "Zr", "Zr", "Zr", "Zr", "Zr", "Zr", "O", "O", "O", "O", "O", "O", "O", "O", "O", "O", "O", "O", "O", "O", "O", "O", "Zr", "Zr", "Zr", "Zr", "Zr", "Zr", "Zr", "Zr", "O", "O", "O", "O", "O", "O", "O", "O", "O", "O", "O", "O", "O", "O", "O", "O", "Zr", "Zr", "Zr", "Zr", "Zr", "Zr", "Zr", "Zr", "O", "O", "O", "O", "O", "O", "O", "O", "Zn", "Zn", "Zn", "Zn", "Zn", "Zn", "Zn", "Zn", "Zn", "Zn", "Zn", "Zn", "Zn", "Zn", "Zn", "Zn", "Zn", "Zn", "Zn", "Zn", "Zn", "Zn", "Zn", "Zn", "Zn", "Zn", "Zn", "Zn", "Zn", "Zn", "Zn", "Zn", "Zn", "Zn", "Zn", "Zn", "Zn", "Zn", "Zn", "Zn", "Zn", "Zn", "Zn", "Zn", "Zn", "Zn", "Zn", "Zn", "Zn", "Zn", "Zn", "Zn", "Zn", "Zn", "Zn", "Zn", "Zn", "Zn", "Zn", "Zn"], "positions_angstrom": [[-7.342, -1.609, 5.5], [-7.342, -5.202, 5.5], [-7.342, 1.985, 5.5], [-7.342, 5.578, 5.5], [-4.515, 3.638, 5.751], [-4.515, 0.044, 5.751], [-10.836, 0.044, 5.751], [-4.515, -3.549, 5.751], [-5.489, 5.466, 6.36], [-5.489, 1.873, 6.36], [-5.489, -5.314, 6.36], [-5.489, -1.721, 6.36], [-8.568, -3.668, 6.455], [-2.247, -0.074, 6.455], [-8.568, -0.074, 6.455], [-8.568, 3.52, 6.455], [-9.403, -1.803, 7.049], [-3.082, 1.79, 7.049], [-9.403, 1.79, 7.049], [-3.082, -1.803, 7.049], [-6.687, -3.484, 7.276], [-0.366, 0.109, 7.276], [-6.687, 0.109, 7.276], [-6.687, 3.703, 7.276], [-5.256, 5.488, 8.438], [-5.256, 1.894, 8.438], [-5.256, -5.293, 8.438], [-5.256, -1.7, 8.438], [-8.82, -3.594, 8.737], [-2.499, 0.0, 8.737], [-8.82, 0.0, 8.737], [-8.82, 3.594, 8.737], [-9.674, -1.797, 9.327], [-3.353, 1.797, 9.327], [-9.674, 1.797, 9.327], [-3.353, -1.797, 9.327], [-6.514, -3.594, 9.327], [-0.192, 0.0, 9.327], [-6.514, 0.0, 9.327], [-6.514, 3.594, 9.327], [-7.378, -1.793, 9.953], [-7.4, -5.378, 9.878], [-7.395, 1.808, 9.921], [-7.379, 5.407, 9.954], [-4.616, 3.646, 10.201], [-4.614, 0.089, 10.197], [-10.95, 0.1, 10.222], [-4.629, -3.548, 10.222], [-9.514, -1.705, 11.353], [-3.151, 1.858, 11.432], [-9.482, 1.857, 11.426], [-3.197, -1.758, 11.357], [-6.835, -3.629, 11.671], [-0.504, 0.067, 11.656], [-6.788, 0.028, 11.614], [-6.8, 3.595, 11.631], [-7.631, -1.794, 12.235], [-7.63, -5.395, 12.33], [-7.588, 1.79, 12.257], [-7.63, 5.403, 12.235], [-4.466, 3.631, 12.26], [-4.455, 0.027, 12.256], [-10.714, 0.011, 12.276], [-4.404, -3.533, 12.279], [-5.388, 5.438, 12.761], [-5.368, 1.823, 12.808], [-5.331, -5.361, 12.908], [-5.391, -1.778, 12.761], [-8.954, -3.377, 13.189], [-2.61, -0.066, 13.179], [-8.821, -0.018, 13.158], [-8.846, 3.761, 13.173], [-6.939, 1.836, 15.674], [-9.5, 1.864, 15.812], [-10.707, -0.543, 15.765], [-11.959, -2.979, 15.616], [-10.702, 4.276, 15.775], [-11.949, 1.828, 15.061], [-13.221, -0.62, 15.672], [-8.208, 4.143, 15.201], [-11.958, 6.667, 15.606], [-13.214, 4.29, 15.675], [-14.413, 1.85, 15.693], [-9.41, 6.678, 15.211], [-14.542, 6.707, 15.205], [-15.736, 4.202, 15.22], [-16.982, 1.847, 15.666], [-6.906, 3.475, 17.996], [-9.414, 3.503, 17.973], [-10.71, 1.069, 18.062], [-11.965, -1.353, 17.967], [-10.697, 5.886, 18.012], [-11.968, 3.436, 18.019], [-13.209, 1.059, 18.004], [-14.508, -1.315, 17.97], [-11.958, 8.276, 17.955], [-13.214, 5.874, 18.01], [-14.5, 3.493, 17.908], [-15.736, 1.065, 17.968], [-8.173, 1.046, 18.011], [-9.408, -1.332, 17.966], [-17.008, 3.47, 18.038], [-6.9, 1.84, 20.284], [-9.429, 1.84, 20.284], [-10.693, -0.556, 20.284], [-11.957, -2.951, 20.284], [-10.693, 4.236, 20.284], [-11.957, 1.84, 20.284], [-13.221, -0.556, 20.284], [-8.164, 4.236, 20.284], [-11.957, 6.631, 20.284], [-13.221, 4.236, 20.284], [-14.485, 1.84, 20.284], [-9.429, 6.631, 20.284], [-14.485, 6.631, 20.284], [-15.75, 4.236, 20.284], [-17.014, 1.84, 20.284], [-6.9, 3.437, 22.654], [-9.428, 3.437, 22.654], [-10.693, 1.041, 22.654], [-11.957, -1.354, 22.654], [-10.693, 5.833, 22.654], [-11.957, 3.437, 22.654], [-13.221, 1.041, 22.654], [-14.485, -1.354, 22.654], [-11.957, 8.228, 22.654], [-13.221, 5.833, 22.654], [-14.485, 3.437, 22.654], [-15.75, 1.041, 22.654], [-8.164, 1.041, 22.654], [-9.428, -1.354, 22.654], [-17.014, 3.437, 22.654]]}, "run_times": ["search of a film's placings with PET-MAD (132 atoms): 101 s on 16 vCPUs (AMD EPYC).", "r²SCAN+rVV10 relaxation of a slab, 5 runs (60 to 132 atoms): 76 to 407 s each on 16 vCPUs (AMD EPYC).", "r²SCAN+rVV10 levels of a slab (132 atoms): 77 s on 16 vCPUs (AMD EPYC)."]}